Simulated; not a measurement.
{"series": "Core levels after adsorption of CoCp(CO)2 on the metals, nitrides and oxides that meet in selective deposition", "what_changes": "the surface", "about": "These values are gathered from the members' own records, and the series may have further members that aren't given here. A pair of members is compared in the methods that have both. The methods disagree on it if two put it in opposite orders, each by more than any stated margin, and it's otherwise too close to tell if one is within that margin. Signs are counted likewise. A percentage is null where the mean size is within the margin. Agreement between methods doesn't show that they're right.", "quantities": [{"quantity": "Co 2p3/2 binding energy from the Fermi level, in eV", "methods_and_checks": ["Plane-wave PAW DFT in VASP 6.6.1, as the difference of total energies with and without a core hole, corrected on a surface for the hole's periodic images. Each functional takes the same structure, which r²SCAN+rVV10 in our DFT code relaxed, mostly from a learned potential's proposal. Each element's binding energies are tied to one measured line, so the functionals' agreement on their size shows little, and it's their changes between members that test them. The runs have a frozen core, and on our test molecules r²SCAN's 2p shifts of Al, Si, P and S were on average 6 to 7% larger than all-electron PySCF's, by up to 0.6 eV, and some metals' were off by as large a share or more. A small shift whose initial- and final-state parts nearly cancel can be off by a larger one. A member with unlike atoms of an element gives the sort that its note names. Unless the quantity names an element, that atom can be of another element from one member to the next, as the one that binds comes first. Outside metals each face has its own zero, its vacuum level, so a change of binding energy between faces includes that of their potentials, and spectra wouldn't show it as it stands. Members can differ in their site and coverage, and their own records have the known errors."], "members": [{"member": "bare Cu(111)", "note": "2p3/2 of Co in CoCp(CO)2, bonded to 7 C, and to Cu of the surface; its sort is unchecked against measurements", "r²SCAN": 779.09, "RPBE": 779.12, "PBEsol": 779.17}, {"member": "bare Co(0001)", "note": "2p3/2 of Co in CoCp(CO)2, bonded to 7 C, and to 2 Co of the surface; its sort is unchecked against measurements", "r²SCAN": 779.1, "RPBE": 779.11, "PBEsol": 779.14}, {"member": "bare Ru(0001)", "note": "2p3/2 of Co in CoCp(CO)2, bonded to 7 C, and to 2 Ru of the surface; its sort is unchecked against measurements", "r²SCAN": 779.07, "RPBE": 779.09, "PBEsol": 779.11}, {"member": "Ru(0001), with a quarter layer of O in hcp hollows (2×2)", "note": "2p3/2 of Co in CoCp(CO)2, bonded to 7 C, and to 2 Ru of the surface; its sort is unchecked against measurements", "r²SCAN": 779.18, "RPBE": 779.18, "PBEsol": 779.21}, {"member": "bare Mo(110)", "note": "2p3/2 of Co in CoCp(CO)2, bonded to 7 C, and to 3 Mo of the surface; its sort is unchecked against measurements", "r²SCAN": 779.18, "RPBE": 779.21, "PBEsol": 779.24}, {"member": "Mo(110), with half a layer of O in threefold hollows (2×1)", "note": "2p3/2 of Co in CoCp(CO)2, bonded to 7 C; its sort is unchecked against measurements", "r²SCAN": 779.24, "RPBE": 779.23, "PBEsol": 779.24}, {"member": "bare W(110)", "note": "2p3/2 of Co in CoCp(CO)2, bonded to 7 C, and to W of the surface; its sort is unchecked against measurements", "r²SCAN": 779.26, "RPBE": 779.27, "PBEsol": 779.3}, {"member": "bare TiN(100)", "note": "2p3/2 of Co in CoCp(CO)2, bonded to 3 C and H, and to N of the surface; its own record has a doubt; its sort is unchecked against measurements", "r²SCAN": 779.26, "RPBE": 779.28, "PBEsol": 779.29}], "agreement": {"margin": 0.1, "all methods": {"on_each_member's_sign": {"agree": 8, "disagree": 0}, "on_each_pair's_order": {"agree": 8, "disagree": 0, "too_close_to_tell": 20}}, "RPBE against r²SCAN": {"on_each_member's_sign": {"agree": 8, "disagree": 0}, "on_each_pair's_order": {"agree": 10, "disagree": 0, "too_close_to_tell": 18}, "mean_difference": 0.0138, "mean_absolute_difference_as_percent_of_the_mean_size": 0.0, "mean_absolute_difference_in_changes_between_members_as_percent_of_their_mean_size": null}, "PBEsol against r²SCAN": {"on_each_member's_sign": {"agree": 8, "disagree": 0}, "on_each_pair's_order": {"agree": 8, "disagree": 0, "too_close_to_tell": 20}, "mean_difference": 0.04, "mean_absolute_difference_as_percent_of_the_mean_size": 0.0, "mean_absolute_difference_in_changes_between_members_as_percent_of_their_mean_size": null}}}, {"quantity": "shift from free CoCp(CO)2's Co bonded to 7 C, in eV", "methods_and_checks": ["Plane-wave PAW DFT in VASP 6.6.1, as the difference of total energies with and without a core hole, corrected on a surface for the hole's periodic images. Each functional takes the same structure, which r²SCAN+rVV10 in our DFT code relaxed, mostly from a learned potential's proposal. Each element's binding energies are tied to one measured line, so the functionals' agreement on their size shows little, and it's their changes between members that test them. The runs have a frozen core, and on our test molecules r²SCAN's 2p shifts of Al, Si, P and S were on average 6 to 7% larger than all-electron PySCF's, by up to 0.6 eV, and some metals' were off by as large a share or more. A small shift whose initial- and final-state parts nearly cancel can be off by a larger one. A member with unlike atoms of an element gives the sort that its note names. Unless the quantity names an element, that atom can be of another element from one member to the next, as the one that binds comes first. Outside metals each face has its own zero, its vacuum level, so a change of binding energy between faces includes that of their potentials, and spectra wouldn't show it as it stands. Members can differ in their site and coverage, and their own records have the known errors."], "members": [{"member": "bare Cu(111)", "note": "2p3/2 of Co in CoCp(CO)2, bonded to 7 C, and to Cu of the surface; counted from free CoCp(CO)2's Co bonded to 7 C; its sort is unchecked against measurements", "r²SCAN": -2.53, "RPBE": -2.6, "PBEsol": -2.34}, {"member": "bare Co(0001)", "note": "2p3/2 of Co in CoCp(CO)2, bonded to 7 C, and to 2 Co of the surface; counted from free CoCp(CO)2's Co bonded to 7 C; its sort is unchecked against measurements", "r²SCAN": -2.36, "RPBE": -2.44, "PBEsol": -2.19}, {"member": "bare Ru(0001)", "note": "2p3/2 of Co in CoCp(CO)2, bonded to 7 C, and to 2 Ru of the surface; counted from free CoCp(CO)2's Co bonded to 7 C; its sort is unchecked against measurements", "r²SCAN": -2.36, "RPBE": -2.38, "PBEsol": -2.14}, {"member": "Ru(0001), with a quarter layer of O in hcp hollows (2×2)", "note": "2p3/2 of Co in CoCp(CO)2, bonded to 7 C, and to 2 Ru of the surface; counted from free CoCp(CO)2's Co bonded to 7 C; its sort is unchecked against measurements", "r²SCAN": -2.09, "RPBE": -2.13, "PBEsol": -1.92}, {"member": "bare Mo(110)", "note": "2p3/2 of Co in CoCp(CO)2, bonded to 7 C, and to 3 Mo of the surface; counted from free CoCp(CO)2's Co bonded to 7 C; its sort is unchecked against measurements", "r²SCAN": -2.66, "RPBE": -2.68, "PBEsol": -2.45}, {"member": "Mo(110), with half a layer of O in threefold hollows (2×1)", "note": "2p3/2 of Co in CoCp(CO)2, bonded to 7 C; counted from free CoCp(CO)2's Co bonded to 7 C; its sort is unchecked against measurements", "r²SCAN": -2.14, "RPBE": -2.2, "PBEsol": -2.03}, {"member": "bare W(110)", "note": "2p3/2 of Co in CoCp(CO)2, bonded to 7 C, and to W of the surface; counted from free CoCp(CO)2's Co bonded to 7 C; its sort is unchecked against measurements", "r²SCAN": -2.29, "RPBE": -2.38, "PBEsol": -2.22}, {"member": "bare TiN(100)", "note": "2p3/2 of Co in CoCp(CO)2, bonded to 3 C and H, and to N of the surface; counted from free CoCp(CO)2's Co bonded to 7 C; its own record has a doubt; its sort is unchecked against measurements", "r²SCAN": -4.51, "RPBE": -4.43, "PBEsol": -4.23}, {"member": "hydroxylated α-Al₂O₃(0001), with 15.3 bridging OH per nm²", "note": "2p3/2 of Co in CoCp(CO)2 (which has no bond to the surface), bonded to 7 C; counted from free CoCp(CO)2's Co bonded to 7 C; its sort is unchecked against measurements", "HSE06": -0.71, "PBEsol": -0.74}, {"member": "hydroxylated monoclinic HfO₂(-111), with 2.3 terminal OH and 2.3 bridging OH per nm²", "note": "2p3/2 of Co in CoCp(CO)2, bonded to 7 C, and to Hf of the surface; counted from free CoCp(CO)2's Co bonded to 7 C; its sort is unchecked against measurements", "r²SCAN": -1.33, "HSE06": -1.28, "PBEsol": -1.4}, {"member": "amorphous SiO₂ with 4.1 OH per nm²", "note": "2p3/2 of Co in CoCp(CO)2 (which has no bond to the surface), bonded to 7 C; counted from free CoCp(CO)2's Co bonded to 7 C; its sort is unchecked against measurements", "r²SCAN": -0.19, "HSE06": -0.18, "PBEsol": -0.23}, {"member": "α-cristobalite SiO₂(101) with 4.9 single silanols per nm²", "note": "2p3/2 of Co in CoCp(CO)2 (which has no bond to the surface), bonded to 7 C; counted from free CoCp(CO)2's Co bonded to 7 C; its sort is unchecked against measurements", "r²SCAN": 0.38, "HSE06": 0.39, "PBEsol": 0.36}]}, {"quantity": "C 1s binding energy from the Fermi level, in eV", "methods_and_checks": ["Plane-wave PAW DFT in VASP 6.6.1, as the difference of total energies with and without a core hole, corrected on a surface for the hole's periodic images. Each functional takes the same structure, which r²SCAN+rVV10 in our DFT code relaxed, mostly from a learned potential's proposal. Each element's binding energies are tied to one measured line, so the functionals' agreement on their size shows little, and it's their changes between members that test them. The runs have a frozen core, and on our test molecules r²SCAN's 2p shifts of Al, Si, P and S were on average 6 to 7% larger than all-electron PySCF's, by up to 0.6 eV, and some metals' were off by as large a share or more. A small shift whose initial- and final-state parts nearly cancel can be off by a larger one. A member with unlike atoms of an element gives the sort that its note names. Unless the quantity names an element, that atom can be of another element from one member to the next, as the one that binds comes first. Outside metals each face has its own zero, its vacuum level, so a change of binding energy between faces includes that of their potentials, and spectra wouldn't show it as it stands. Members can differ in their site and coverage, and their own records have the known errors."], "members": [{"member": "bare Cu(111)", "note": "1s of C in CoCp(CO)2, bonded to O and Co, and to Cu of the surface; its sort is unchecked against measurements", "r²SCAN": 285.92, "RPBE": 285.83, "PBEsol": 286.06}, {"member": "bare Co(0001)", "note": "1s of C in CoCp(CO)2, bonded to O and Co, and to 3 Co of the surface; its sort is unchecked against measurements", "r²SCAN": 285.38, "RPBE": 285.38, "PBEsol": 285.59}, {"member": "bare Ru(0001)", "note": "1s of C in CoCp(CO)2, bonded to O and Co, and to 3 Ru of the surface; its sort is unchecked against measurements", "r²SCAN": 285.26, "RPBE": 285.28, "PBEsol": 285.48}, {"member": "Ru(0001), with a quarter layer of O in hcp hollows (2×2)", "note": "1s of C in CoCp(CO)2, bonded to O and Co, and to 3 Ru of the surface; its sort is unchecked against measurements", "r²SCAN": 285.4, "RPBE": 285.4, "PBEsol": 285.6}, {"member": "bare Mo(110)", "note": "1s of C in CoCp(CO)2, bonded to O and Co, and to 3 Mo of the surface; its sort is unchecked against measurements", "r²SCAN": 284.61, "RPBE": 284.69, "PBEsol": 284.91}, {"member": "Mo(110), with half a layer of O in threefold hollows (2×1)", "note": "1s of C in CoCp(CO)2, bonded to O and Co, and to 3 Mo of the surface; its sort is unchecked against measurements", "r²SCAN": 284.82, "RPBE": 284.85, "PBEsol": 285.07}, {"member": "bare W(110)", "note": "1s of C in CoCp(CO)2, bonded to O and Co, and to 3 W of the surface; its sort is unchecked against measurements", "r²SCAN": 284.55, "RPBE": 284.65, "PBEsol": 284.87}, {"member": "bare TiN(100)", "note": "1s of C in CoCp(CO)2, bonded to H and 2 C, and to Ti of the surface; its own record has a doubt; its sort is unchecked against measurements", "r²SCAN": 284.34, "RPBE": 284.29, "PBEsol": 284.35}]}, {"quantity": "shift from free CoCp(CO)2's C bonded to O and Co, in eV", "methods_and_checks": ["Plane-wave PAW DFT in VASP 6.6.1, as the difference of total energies with and without a core hole, corrected on a surface for the hole's periodic images. Each functional takes the same structure, which r²SCAN+rVV10 in our DFT code relaxed, mostly from a learned potential's proposal. Each element's binding energies are tied to one measured line, so the functionals' agreement on their size shows little, and it's their changes between members that test them. The runs have a frozen core, and on our test molecules r²SCAN's 2p shifts of Al, Si, P and S were on average 6 to 7% larger than all-electron PySCF's, by up to 0.6 eV, and some metals' were off by as large a share or more. A small shift whose initial- and final-state parts nearly cancel can be off by a larger one. A member with unlike atoms of an element gives the sort that its note names. Unless the quantity names an element, that atom can be of another element from one member to the next, as the one that binds comes first. Outside metals each face has its own zero, its vacuum level, so a change of binding energy between faces includes that of their potentials, and spectra wouldn't show it as it stands. Members can differ in their site and coverage, and their own records have the known errors."], "members": [{"member": "bare Cu(111)", "note": "1s of C in CoCp(CO)2, bonded to O and Co, and to Cu of the surface; counted from free CoCp(CO)2's C bonded to O and Co; its sort is unchecked against measurements", "r²SCAN": -2.05, "RPBE": -2.11, "PBEsol": -1.88}, {"member": "bare Co(0001)", "note": "1s of C in CoCp(CO)2, bonded to O and Co, and to 3 Co of the surface; counted from free CoCp(CO)2's C bonded to O and Co; its sort is unchecked against measurements", "r²SCAN": -2.43, "RPBE": -2.38, "PBEsol": -2.18}, {"member": "bare Ru(0001)", "note": "1s of C in CoCp(CO)2, bonded to O and Co, and to 3 Ru of the surface; counted from free CoCp(CO)2's C bonded to O and Co; its sort is unchecked against measurements", "r²SCAN": -2.52, "RPBE": -2.4, "PBEsol": -2.21}, {"member": "Ru(0001), with a quarter layer of O in hcp hollows (2×2)", "note": "1s of C in CoCp(CO)2, bonded to O and Co, and to 3 Ru of the surface; counted from free CoCp(CO)2's C bonded to O and Co; its sort is unchecked against measurements", "r²SCAN": -2.22, "RPBE": -2.12, "PBEsol": -1.96}, {"member": "bare Mo(110)", "note": "1s of C in CoCp(CO)2, bonded to O and Co, and to 3 Mo of the surface; counted from free CoCp(CO)2's C bonded to O and Co; its sort is unchecked against measurements", "r²SCAN": -3.59, "RPBE": -3.4, "PBEsol": -3.21}, {"member": "Mo(110), with half a layer of O in threefold hollows (2×1)", "note": "1s of C in CoCp(CO)2, bonded to O and Co, and to 3 Mo of the surface; counted from free CoCp(CO)2's C bonded to O and Co; its sort is unchecked against measurements", "r²SCAN": -2.91, "RPBE": -2.79, "PBEsol": -2.64}, {"member": "bare W(110)", "note": "1s of C in CoCp(CO)2, bonded to O and Co, and to 3 W of the surface; counted from free CoCp(CO)2's C bonded to O and Co; its sort is unchecked against measurements", "r²SCAN": -3.36, "RPBE": -3.21, "PBEsol": -3.08}, {"member": "bare TiN(100)", "note": "1s of C in CoCp(CO)2, bonded to O and Co, and to Ti of the surface; counted from free CoCp(CO)2's C bonded to O and Co; its own record has a doubt; its sort is unchecked against measurements", "r²SCAN": -4.11, "RPBE": -4.08, "PBEsol": -3.9}, {"member": "hydroxylated α-Al₂O₃(0001), with 15.3 bridging OH per nm²", "note": "1s of C in CoCp(CO)2 (which has no bond to the surface), bonded to O and Co; counted from free CoCp(CO)2's C bonded to O and Co; its own record has a doubt; its sort is unchecked against measurements. Its energy was slow to settle, probably as electrons drifted into a level that the hole pulls down, so every functional's value may include some or all of that transfer.", "HSE06": -0.72, "PBEsol": -0.73}, {"member": "hydroxylated monoclinic HfO₂(-111), with 2.3 terminal OH and 2.3 bridging OH per nm²", "note": "1s of C in CoCp(CO)2, bonded to O and Co, and to O of the surface; counted from free CoCp(CO)2's C bonded to O and Co; its own record has a doubt; its sort is unchecked against measurements. Its energy was slow to settle, probably as electrons drifted into a level that the hole pulls down, so every functional's value may include some or all of that transfer.", "HSE06": -0.6, "PBEsol": -0.51}, {"member": "amorphous SiO₂ with 4.1 OH per nm²", "note": "1s of C in CoCp(CO)2 (which has no bond to the surface), bonded to O and Co; counted from free CoCp(CO)2's C bonded to O and Co; its sort is unchecked against measurements", "r²SCAN": -0.27, "HSE06": -0.26, "PBEsol": -0.32}, {"member": "α-cristobalite SiO₂(101) with 4.9 single silanols per nm²", "note": "1s of C in CoCp(CO)2 (which has no bond to the surface), bonded to O and Co; counted from free CoCp(CO)2's C bonded to O and Co; its sort is unchecked against measurements", "r²SCAN": 0.37, "HSE06": 0.37, "PBEsol": 0.33}]}, {"quantity": "O 1s binding energy from the Fermi level, in eV", "methods_and_checks": ["Plane-wave PAW DFT in VASP 6.6.1, as the difference of total energies with and without a core hole, corrected on a surface for the hole's periodic images. Each functional takes the same structure, which r²SCAN+rVV10 in our DFT code relaxed, mostly from a learned potential's proposal. Each element's binding energies are tied to one measured line, so the functionals' agreement on their size shows little, and it's their changes between members that test them. The runs have a frozen core, and on our test molecules r²SCAN's 2p shifts of Al, Si, P and S were on average 6 to 7% larger than all-electron PySCF's, by up to 0.6 eV, and some metals' were off by as large a share or more. A small shift whose initial- and final-state parts nearly cancel can be off by a larger one. A member with unlike atoms of an element gives the sort that its note names. Unless the quantity names an element, that atom can be of another element from one member to the next, as the one that binds comes first. Outside metals each face has its own zero, its vacuum level, so a change of binding energy between faces includes that of their potentials, and spectra wouldn't show it as it stands. Members can differ in their site and coverage, and their own records have the known errors."], "members": [{"member": "bare Cu(111)", "note": "1s of O in CoCp(CO)2, bonded to C; its sort is unchecked against measurements", "r²SCAN": 531.69, "RPBE": 531.66, "PBEsol": 531.75}, {"member": "bare Co(0001)", "note": "1s of O in CoCp(CO)2, bonded to C, and to Co of the surface; its sort is unchecked against measurements", "r²SCAN": 530.77, "RPBE": 530.79, "PBEsol": 530.92}, {"member": "bare Ru(0001)", "note": "1s of O in CoCp(CO)2, bonded to C, and to Ru of the surface; its sort is unchecked against measurements", "r²SCAN": 530.73, "RPBE": 530.75, "PBEsol": 530.89}, {"member": "Ru(0001), with a quarter layer of O in hcp hollows (2×2)", "note": "1s of O in CoCp(CO)2, bonded to C, and to Ru of the surface; its sort is unchecked against measurements", "r²SCAN": 530.98, "RPBE": 530.99, "PBEsol": 531.13}, {"member": "bare Mo(110)", "note": "1s of O in CoCp(CO)2, bonded to C, and to 2 Mo of the surface; its sort is unchecked against measurements", "r²SCAN": 531.23, "RPBE": 531.28, "PBEsol": 531.45}, {"member": "Mo(110), with half a layer of O in threefold hollows (2×1)", "note": "1s of O in CoCp(CO)2, bonded to C, and to 2 Mo of the surface; its sort is unchecked against measurements", "r²SCAN": 531.46, "RPBE": 531.47, "PBEsol": 531.65}, {"member": "bare W(110)", "note": "1s of O in CoCp(CO)2, bonded to C, and to 2 W of the surface; its sort is unchecked against measurements", "r²SCAN": 531.27, "RPBE": 531.33, "PBEsol": 531.51}, {"member": "bare TiN(100)", "note": "1s of O in CoCp(CO)2, bonded to C; its own record has a doubt; its sort is unchecked against measurements", "r²SCAN": 532.4, "RPBE": 532.35, "PBEsol": 532.43}], "agreement": {"margin": 0.1, "all methods": {"on_each_member's_sign": {"agree": 8, "disagree": 0}, "on_each_pair's_order": {"agree": 25, "disagree": 0, "too_close_to_tell": 3}}, "RPBE against r²SCAN": {"on_each_member's_sign": {"agree": 8, "disagree": 0}, "on_each_pair's_order": {"agree": 26, "disagree": 0, "too_close_to_tell": 2}, "mean_difference": 0.0112, "mean_absolute_difference_as_percent_of_the_mean_size": 0.0, "mean_absolute_difference_in_changes_between_members_as_percent_of_their_mean_size": 6.8}, "PBEsol against r²SCAN": {"on_each_member's_sign": {"agree": 8, "disagree": 0}, "on_each_pair's_order": {"agree": 25, "disagree": 0, "too_close_to_tell": 3}, "mean_difference": 0.15, "mean_absolute_difference_as_percent_of_the_mean_size": 0.0, "mean_absolute_difference_in_changes_between_members_as_percent_of_their_mean_size": 13.5}}}, {"quantity": "shift from free CoCp(CO)2's O bonded to C, in eV", "methods_and_checks": ["Plane-wave PAW DFT in VASP 6.6.1, as the difference of total energies with and without a core hole, corrected on a surface for the hole's periodic images. Each functional takes the same structure, which r²SCAN+rVV10 in our DFT code relaxed, mostly from a learned potential's proposal. Each element's binding energies are tied to one measured line, so the functionals' agreement on their size shows little, and it's their changes between members that test them. The runs have a frozen core, and on our test molecules r²SCAN's 2p shifts of Al, Si, P and S were on average 6 to 7% larger than all-electron PySCF's, by up to 0.6 eV, and some metals' were off by as large a share or more. A small shift whose initial- and final-state parts nearly cancel can be off by a larger one. A member with unlike atoms of an element gives the sort that its note names. Unless the quantity names an element, that atom can be of another element from one member to the next, as the one that binds comes first. Outside metals each face has its own zero, its vacuum level, so a change of binding energy between faces includes that of their potentials, and spectra wouldn't show it as it stands. Members can differ in their site and coverage, and their own records have the known errors."], "members": [{"member": "bare Cu(111)", "note": "1s of O in CoCp(CO)2, bonded to C; counted from free CoCp(CO)2's O bonded to C; its sort is unchecked against measurements", "r²SCAN": -2.48, "RPBE": -2.6, "PBEsol": -2.41}, {"member": "bare Co(0001)", "note": "1s of O in CoCp(CO)2, bonded to C, and to Co of the surface; counted from free CoCp(CO)2's O bonded to C; its sort is unchecked against measurements", "r²SCAN": -3.24, "RPBE": -3.29, "PBEsol": -3.06}, {"member": "bare Ru(0001)", "note": "1s of O in CoCp(CO)2, bonded to C, and to Ru of the surface; counted from free CoCp(CO)2's O bonded to C; its sort is unchecked against measurements", "r²SCAN": -3.24, "RPBE": -3.25, "PBEsol": -3.02}, {"member": "Ru(0001), with a quarter layer of O in hcp hollows (2×2)", "note": "1s of O in CoCp(CO)2, bonded to C, and to Ru of the surface; counted from free CoCp(CO)2's O bonded to C; its sort is unchecked against measurements", "r²SCAN": -2.83, "RPBE": -2.86, "PBEsol": -2.65}, {"member": "bare Mo(110)", "note": "1s of O in CoCp(CO)2, bonded to C, and to 2 Mo of the surface; counted from free CoCp(CO)2's O bonded to C; its sort is unchecked against measurements", "r²SCAN": -3.16, "RPBE": -3.14, "PBEsol": -2.89}, {"member": "Mo(110), with half a layer of O in threefold hollows (2×1)", "note": "1s of O in CoCp(CO)2, bonded to C, and to 2 Mo of the surface; counted from free CoCp(CO)2's O bonded to C; its sort is unchecked against measurements", "r²SCAN": -2.46, "RPBE": -2.49, "PBEsol": -2.27}, {"member": "bare W(110)", "note": "1s of O in CoCp(CO)2, bonded to C, and to 2 W of the surface; counted from free CoCp(CO)2's O bonded to C; its sort is unchecked against measurements", "r²SCAN": -2.84, "RPBE": -2.85, "PBEsol": -2.66}, {"member": "bare TiN(100)", "note": "1s of O in CoCp(CO)2, bonded to C; counted from free CoCp(CO)2's O bonded to C; its own record has a doubt; its sort is unchecked against measurements", "r²SCAN": -3.91, "RPBE": -3.89, "PBEsol": -3.75}, {"member": "hydroxylated α-Al₂O₃(0001), with 15.3 bridging OH per nm²", "note": "1s of O in CoCp(CO)2 (which has no bond to the surface), bonded to C; counted from free CoCp(CO)2's O bonded to C; its sort is unchecked against measurements", "HSE06": -0.71, "PBEsol": -0.74}, {"member": "hydroxylated monoclinic HfO₂(-111), with 2.3 terminal OH and 2.3 bridging OH per nm²", "note": "1s of O in CoCp(CO)2, bonded to C, and to Hf of the surface; the mean of 1 at -2.54 and 1 at -0.92 in r²SCAN; counted from free CoCp(CO)2's O bonded to C; its sort is unchecked against measurements", "r²SCAN": -1.73, "HSE06": -1.82, "PBEsol": -1.77}, {"member": "amorphous SiO₂ with 4.1 OH per nm²", "note": "1s of O in CoCp(CO)2 (which has no bond to the surface), bonded to C; counted from free CoCp(CO)2's O bonded to C; its sort is unchecked against measurements", "r²SCAN": -0.28, "HSE06": -0.27, "PBEsol": -0.32}, {"member": "α-cristobalite SiO₂(101) with 4.9 single silanols per nm²", "note": "1s of O in CoCp(CO)2 (which has no bond to the surface), bonded to C; counted from free CoCp(CO)2's O bonded to C; its sort is unchecked against measurements", "r²SCAN": 0.4, "HSE06": 0.39, "PBEsol": 0.35}]}, {"quantity": "shift from free CoCp(CO)2's C bonded to H, 2 C and Co, in eV", "methods_and_checks": ["Plane-wave PAW DFT in VASP 6.6.1, as the difference of total energies with and without a core hole, corrected on a surface for the hole's periodic images. Each functional takes the same structure, which r²SCAN+rVV10 in our DFT code relaxed, mostly from a learned potential's proposal. Each element's binding energies are tied to one measured line, so the functionals' agreement on their size shows little, and it's their changes between members that test them. The runs have a frozen core, and on our test molecules r²SCAN's 2p shifts of Al, Si, P and S were on average 6 to 7% larger than all-electron PySCF's, by up to 0.6 eV, and some metals' were off by as large a share or more. A small shift whose initial- and final-state parts nearly cancel can be off by a larger one. A member with unlike atoms of an element gives the sort that its note names. Unless the quantity names an element, that atom can be of another element from one member to the next, as the one that binds comes first. Outside metals each face has its own zero, its vacuum level, so a change of binding energy between faces includes that of their potentials, and spectra wouldn't show it as it stands. Members can differ in their site and coverage, and their own records have the known errors."], "members": [{"member": "bare Cu(111)", "note": "1s of C in CoCp(CO)2, bonded to H, 2 C and Co; counted from free CoCp(CO)2's C bonded to H, 2 C and Co; its sort is unchecked against measurements", "r²SCAN": -1.61, "RPBE": -1.78, "PBEsol": -1.6}, {"member": "bare Co(0001)", "note": "1s of C in CoCp(CO)2, bonded to H, 2 C and Co; counted from free CoCp(CO)2's C bonded to H, 2 C and Co; its sort is unchecked against measurements", "r²SCAN": -1.48, "RPBE": -1.58, "PBEsol": -1.4}, {"member": "bare Ru(0001)", "note": "1s of C in CoCp(CO)2, bonded to H, 2 C and Co; counted from free CoCp(CO)2's C bonded to H, 2 C and Co; its sort is unchecked against measurements", "r²SCAN": -1.42, "RPBE": -1.51, "PBEsol": -1.35}, {"member": "Ru(0001), with a quarter layer of O in hcp hollows (2×2)", "note": "1s of C in CoCp(CO)2, bonded to H, 2 C and Co; counted from free CoCp(CO)2's C bonded to H, 2 C and Co; its sort is unchecked against measurements", "r²SCAN": -1.18, "RPBE": -1.28, "PBEsol": -1.14}, {"member": "bare Mo(110)", "note": "1s of C in CoCp(CO)2, bonded to H, 2 C and Co; counted from free CoCp(CO)2's C bonded to H, 2 C and Co; its sort is unchecked against measurements", "r²SCAN": -1.69, "RPBE": -1.8, "PBEsol": -1.66}, {"member": "Mo(110), with half a layer of O in threefold hollows (2×1)", "note": "1s of C in CoCp(CO)2, bonded to H, 2 C and Co; counted from free CoCp(CO)2's C bonded to H, 2 C and Co; its sort is unchecked against measurements", "r²SCAN": -1.46, "RPBE": -1.55, "PBEsol": -1.44}, {"member": "bare W(110)", "note": "1s of C in CoCp(CO)2, bonded to H, 2 C and Co; counted from free CoCp(CO)2's C bonded to H, 2 C and Co; its sort is unchecked against measurements", "r²SCAN": -1.45, "RPBE": -1.59, "PBEsol": -1.5}, {"member": "bare TiN(100)", "note": "1s of C in CoCp(CO)2, bonded to H and 2 C, and to Ti of the surface; counted from free CoCp(CO)2's C bonded to H, 2 C and Co; its own record has a doubt; its sort is unchecked against measurements", "r²SCAN": -3.86, "RPBE": -3.89, "PBEsol": -3.76}, {"member": "hydroxylated α-Al₂O₃(0001), with 15.3 bridging OH per nm²", "note": "1s of C in CoCp(CO)2 (which has no bond to the surface), bonded to H, 2 C and Co; counted from free CoCp(CO)2's C bonded to H, 2 C and Co (the one at 290.84 eV in r²SCAN, 1.40, 1.44 and 2.09 Å from its heavy neighbours); its sort is unchecked against measurements. Of its like atoms that share a line, only the one with the hole gives the shift. They differ in the gas, so a step to another member can include a change of atom.", "r²SCAN": -0.83, "HSE06": -0.83, "PBEsol": -0.87}, {"member": "hydroxylated monoclinic HfO₂(-111), with 2.3 terminal OH and 2.3 bridging OH per nm²", "note": "1s of C in CoCp(CO)2, bonded to H, 2 C and Co; counted from free CoCp(CO)2's C bonded to H, 2 C and Co; its sort is unchecked against measurements", "r²SCAN": -1.12, "HSE06": -1.06, "PBEsol": -1.2}, {"member": "amorphous SiO₂ with 4.1 OH per nm²", "note": "1s of C in CoCp(CO)2 (which has no bond to the surface), bonded to H, 2 C and Co; counted from free CoCp(CO)2's C bonded to H, 2 C and Co; its sort is unchecked against measurements", "r²SCAN": -0.61, "HSE06": -0.6, "PBEsol": -0.65}, {"member": "α-cristobalite SiO₂(101) with 4.9 single silanols per nm²", "note": "1s of C in CoCp(CO)2 (which has no bond to the surface), bonded to H, 2 C and Co; counted from free CoCp(CO)2's C bonded to H, 2 C and Co (the one at 290.99 eV in r²SCAN, 1.42, 1.44 and 2.06 Å from its heavy neighbours); its sort is unchecked against measurements. Of its like atoms that share a line, only the one with the hole gives the shift. They differ in the gas, so a step to another member can include a change of atom.", "r²SCAN": -0.04, "HSE06": -0.05, "PBEsol": -0.07}], "agreement": {"margin": 0.1, "all methods": {"on_each_member's_sign": {"agree": 11, "disagree": 0, "too_close_to_tell": 1}, "on_each_pair's_order": {"agree": 57, "disagree": 0, "too_close_to_tell": 9}}, "PBEsol against r²SCAN": {"on_each_member's_sign": {"agree": 11, "disagree": 0, "too_close_to_tell": 1}, "on_each_pair's_order": {"agree": 57, "disagree": 0, "too_close_to_tell": 9}, "mean_difference": 0.00917, "mean_absolute_difference_as_percent_of_the_mean_size": 3.5, "mean_absolute_difference_in_changes_between_members_as_percent_of_their_mean_size": 7.5}, "RPBE against r²SCAN": {"on_each_member's_sign": {"agree": 8, "disagree": 0}, "on_each_pair's_order": {"agree": 21, "disagree": 0, "too_close_to_tell": 7}, "mean_difference": -0.104, "mean_absolute_difference_as_percent_of_the_mean_size": 5.9, "mean_absolute_difference_in_changes_between_members_as_percent_of_their_mean_size": 6.3}, "HSE06 against r²SCAN": {"on_each_member's_sign": {"agree": 3, "disagree": 0, "too_close_to_tell": 1}, "on_each_pair's_order": {"agree": 6, "disagree": 0}, "mean_difference": 0.015, "mean_absolute_difference_as_percent_of_the_mean_size": 3.1, "mean_absolute_difference_in_changes_between_members_as_percent_of_their_mean_size": 6.4}}}, {"quantity": "shift from the substrate's own line, of a surface atom that the species has changed, in eV", "methods_and_checks": ["Plane-wave PAW DFT in VASP 6.6.1, as the difference of total energies with and without a core hole, corrected on a surface for the hole's periodic images. Each functional takes the same structure, which r²SCAN+rVV10 in our DFT code relaxed, mostly from a learned potential's proposal. Each element's binding energies are tied to one measured line, so the functionals' agreement on their size shows little, and it's their changes between members that test them. The runs have a frozen core, and on our test molecules r²SCAN's 2p shifts of Al, Si, P and S were on average 6 to 7% larger than all-electron PySCF's, by up to 0.6 eV, and some metals' were off by as large a share or more. A small shift whose initial- and final-state parts nearly cancel can be off by a larger one. A member with unlike atoms of an element gives the sort that its note names. Unless the quantity names an element, that atom can be of another element from one member to the next, as the one that binds comes first. Outside metals each face has its own zero, its vacuum level, so a change of binding energy between faces includes that of their potentials, and spectra wouldn't show it as it stands. Members can differ in their site and coverage, and their own records have the known errors."], "members": [{"member": "bare Cu(111)", "note": "2p3/2 of surface Cu bonded to 9 Cu, and to C of the species; its sort is unchecked against measurements", "r²SCAN": 0.34, "RPBE": 0.32, "PBEsol": 0.32}, {"member": "bare Co(0001)", "note": "2p3/2 of surface Co bonded to 9 Co, and to 2 C of the species; its own record has a doubt; its sort is unchecked against measurements", "r²SCAN": -0.11, "RPBE": -0.13, "PBEsol": -0.15}, {"member": "bare Ru(0001)", "note": "3d5/2 of surface Ru bonded to 9 Ru, and to C and Co of the species; its sort is unchecked against measurements", "r²SCAN": -0.28, "RPBE": -0.27, "PBEsol": -0.26}, {"member": "Ru(0001), with a quarter layer of O in hcp hollows (2×2)", "note": "3d5/2 of surface Ru bonded to O and 9 Ru, and to 2 C of the species; its sort is unchecked against measurements", "r²SCAN": 0.2, "RPBE": 0.2, "PBEsol": 0.2}, {"member": "bare Mo(110)", "note": "3d5/2 of surface Mo bonded to 10 Mo, and to 2 C and Co of the species; its sort is unchecked against measurements", "r²SCAN": -0.41, "RPBE": -0.4, "PBEsol": -0.42}, {"member": "Mo(110), with half a layer of O in threefold hollows (2×1)", "note": "3d5/2 of surface Mo bonded to O and 10 Mo, and to O and C of the species; its sort is unchecked against measurements", "r²SCAN": 0.29, "RPBE": 0.25, "PBEsol": 0.24}, {"member": "bare W(110)", "note": "4f7/2 of surface W bonded to 10 W, and to 2 C and Co of the species; its sort is unchecked against measurements", "r²SCAN": -0.46, "RPBE": -0.45, "PBEsol": -0.45}, {"member": "bare TiN(100)", "note": "2p3/2 of surface Ti bonded to 5 N, and to C of the species; its own record has a doubt; its sort is unchecked against measurements", "r²SCAN": 0.18, "RPBE": 0.14, "PBEsol": 0.13}, {"member": "hydroxylated monoclinic HfO₂(-111), with 2.3 terminal OH and 2.3 bridging OH per nm²", "note": "4f7/2 of surface Hf bonded to 6 O, and to O of the species; its sort is unchecked against measurements", "r²SCAN": 0.14, "HSE06": 0.17, "PBEsol": 0.14}], "agreement": {"margin": 0.1, "all methods": {"on_each_member's_sign": {"agree": 9, "disagree": 0}, "on_each_pair's_order": {"agree": 29, "disagree": 0, "too_close_to_tell": 7}}, "PBEsol against r²SCAN": {"on_each_member's_sign": {"agree": 9, "disagree": 0}, "on_each_pair's_order": {"agree": 29, "disagree": 0, "too_close_to_tell": 7}, "mean_difference": -0.0156, "mean_absolute_difference_as_percent_of_the_mean_size": 8.3, "mean_absolute_difference_in_changes_between_members_as_percent_of_their_mean_size": 8.5}, "RPBE against r²SCAN": {"on_each_member's_sign": {"agree": 8, "disagree": 0}, "on_each_pair's_order": {"agree": 24, "disagree": 0, "too_close_to_tell": 4}, "mean_difference": -0.0113, "mean_absolute_difference_as_percent_of_the_mean_size": 6.6, "mean_absolute_difference_in_changes_between_members_as_percent_of_their_mean_size": 6.6}}}, {"quantity": "Co 2p3/2 binding energy from the clean face's vacuum level, in eV", "methods_and_checks": ["Plane-wave PAW DFT in VASP 6.6.1, as the difference of total energies with and without a core hole, corrected on a surface for the hole's periodic images. Each functional takes the same structure, which r²SCAN+rVV10 in our DFT code relaxed, mostly from a learned potential's proposal. Each element's binding energies are tied to one measured line, so the functionals' agreement on their size shows little, and it's their changes between members that test them. The runs have a frozen core, and on our test molecules r²SCAN's 2p shifts of Al, Si, P and S were on average 6 to 7% larger than all-electron PySCF's, by up to 0.6 eV, and some metals' were off by as large a share or more. A small shift whose initial- and final-state parts nearly cancel can be off by a larger one. A member with unlike atoms of an element gives the sort that its note names. Unless the quantity names an element, that atom can be of another element from one member to the next, as the one that binds comes first. Outside metals each face has its own zero, its vacuum level, so a change of binding energy between faces includes that of their potentials, and spectra wouldn't show it as it stands. Members can differ in their site and coverage, and their own records have the known errors."], "members": [{"member": "hydroxylated α-Al₂O₃(0001), with 15.3 bridging OH per nm²", "note": "2p3/2 of Co in CoCp(CO)2 (which has no bond to the surface), bonded to 7 C; its sort is unchecked against measurements", "r²SCAN": 785.77, "HSE06": 785.76, "PBEsol": 785.69}, {"member": "hydroxylated monoclinic HfO₂(-111), with 2.3 terminal OH and 2.3 bridging OH per nm²", "note": "2p3/2 of Co in CoCp(CO)2, bonded to 7 C, and to Hf of the surface; its sort is unchecked against measurements", "r²SCAN": 785.14, "HSE06": 785.2, "PBEsol": 785.03}, {"member": "amorphous SiO₂ with 4.1 OH per nm²", "note": "2p3/2 of Co in CoCp(CO)2 (which has no bond to the surface), bonded to 7 C; its sort is unchecked against measurements", "r²SCAN": 786.28, "HSE06": 786.29, "PBEsol": 786.2}, {"member": "α-cristobalite SiO₂(101) with 4.9 single silanols per nm²", "note": "2p3/2 of Co in CoCp(CO)2 (which has no bond to the surface), bonded to 7 C; its sort is unchecked against measurements", "r²SCAN": 786.86, "HSE06": 786.86, "PBEsol": 786.79}], "agreement": {"margin": 0.1, "all methods": {"on_each_member's_sign": {"agree": 4, "disagree": 0}, "on_each_pair's_order": {"agree": 6, "disagree": 0}}, "HSE06 against r²SCAN": {"on_each_member's_sign": {"agree": 4, "disagree": 0}, "on_each_pair's_order": {"agree": 6, "disagree": 0}, "mean_difference": 0.015, "mean_absolute_difference_as_percent_of_the_mean_size": 0.0, "mean_absolute_difference_in_changes_between_members_as_percent_of_their_mean_size": 3.9}, "PBEsol against r²SCAN": {"on_each_member's_sign": {"agree": 4, "disagree": 0}, "on_each_pair's_order": {"agree": 6, "disagree": 0}, "mean_difference": -0.085, "mean_absolute_difference_as_percent_of_the_mean_size": 0.0, "mean_absolute_difference_in_changes_between_members_as_percent_of_their_mean_size": 2.1}}}, {"quantity": "O 1s binding energy from the clean face's vacuum level, in eV", "methods_and_checks": ["Plane-wave PAW DFT in VASP 6.6.1, as the difference of total energies with and without a core hole, corrected on a surface for the hole's periodic images. Each functional takes the same structure, which r²SCAN+rVV10 in our DFT code relaxed, mostly from a learned potential's proposal. Each element's binding energies are tied to one measured line, so the functionals' agreement on their size shows little, and it's their changes between members that test them. The runs have a frozen core, and on our test molecules r²SCAN's 2p shifts of Al, Si, P and S were on average 6 to 7% larger than all-electron PySCF's, by up to 0.6 eV, and some metals' were off by as large a share or more. A small shift whose initial- and final-state parts nearly cancel can be off by a larger one. A member with unlike atoms of an element gives the sort that its note names. Unless the quantity names an element, that atom can be of another element from one member to the next, as the one that binds comes first. Outside metals each face has its own zero, its vacuum level, so a change of binding energy between faces includes that of their potentials, and spectra wouldn't show it as it stands. Members can differ in their site and coverage, and their own records have the known errors."], "members": [{"member": "hydroxylated α-Al₂O₃(0001), with 15.3 bridging OH per nm²", "note": "1s of O in CoCp(CO)2 (which has no bond to the surface), bonded to C; its sort is unchecked against measurements", "r²SCAN": 538.33, "HSE06": 538.39, "PBEsol": 538.34}, {"member": "hydroxylated monoclinic HfO₂(-111), with 2.3 terminal OH and 2.3 bridging OH per nm²", "note": "1s of O in CoCp(CO)2, bonded to C, and to Hf of the surface; the mean of 1 at 536.48 and 1 at 538.11 in r²SCAN; its sort is unchecked against measurements", "r²SCAN": 537.29, "HSE06": 537.29, "PBEsol": 537.32}, {"member": "amorphous SiO₂ with 4.1 OH per nm²", "note": "1s of O in CoCp(CO)2 (which has no bond to the surface), bonded to C; its sort is unchecked against measurements", "r²SCAN": 538.74, "HSE06": 538.84, "PBEsol": 538.76}, {"member": "α-cristobalite SiO₂(101) with 4.9 single silanols per nm²", "note": "1s of O in CoCp(CO)2 (which has no bond to the surface), bonded to C; its sort is unchecked against measurements", "r²SCAN": 539.42, "HSE06": 539.5, "PBEsol": 539.44}], "agreement": {"margin": 0.1, "all methods": {"on_each_member's_sign": {"agree": 4, "disagree": 0}, "on_each_pair's_order": {"agree": 6, "disagree": 0}}, "HSE06 against r²SCAN": {"on_each_member's_sign": {"agree": 4, "disagree": 0}, "on_each_pair's_order": {"agree": 6, "disagree": 0}, "mean_difference": 0.06, "mean_absolute_difference_as_percent_of_the_mean_size": 0.0, "mean_absolute_difference_in_changes_between_members_as_percent_of_their_mean_size": 4.7}, "PBEsol against r²SCAN": {"on_each_member's_sign": {"agree": 4, "disagree": 0}, "on_each_pair's_order": {"agree": 6, "disagree": 0}, "mean_difference": 0.02, "mean_absolute_difference_as_percent_of_the_mean_size": 0.0, "mean_absolute_difference_in_changes_between_members_as_percent_of_their_mean_size": 0.9}}}, {"quantity": "C 1s binding energy from the clean face's vacuum level, in eV", "methods_and_checks": ["Plane-wave PAW DFT in VASP 6.6.1, as the difference of total energies with and without a core hole, corrected on a surface for the hole's periodic images. Each functional takes the same structure, which r²SCAN+rVV10 in our DFT code relaxed, mostly from a learned potential's proposal. Each element's binding energies are tied to one measured line, so the functionals' agreement on their size shows little, and it's their changes between members that test them. The runs have a frozen core, and on our test molecules r²SCAN's 2p shifts of Al, Si, P and S were on average 6 to 7% larger than all-electron PySCF's, by up to 0.6 eV, and some metals' were off by as large a share or more. A small shift whose initial- and final-state parts nearly cancel can be off by a larger one. A member with unlike atoms of an element gives the sort that its note names. Unless the quantity names an element, that atom can be of another element from one member to the next, as the one that binds comes first. Outside metals each face has its own zero, its vacuum level, so a change of binding energy between faces includes that of their potentials, and spectra wouldn't show it as it stands. Members can differ in their site and coverage, and their own records have the known errors."], "members": [{"member": "hydroxylated α-Al₂O₃(0001), with 15.3 bridging OH per nm²", "note": "1s of C in CoCp(CO)2 (which has no bond to the surface), bonded to H, 2 C and Co; its sort is unchecked against measurements", "r²SCAN": 290.01, "HSE06": 289.98, "PBEsol": 290.08}, {"member": "hydroxylated monoclinic HfO₂(-111), with 2.3 terminal OH and 2.3 bridging OH per nm²", "note": "1s of C in CoCp(CO)2, bonded to O and Co, and to O of the surface; its own record has a doubt; its sort is unchecked against measurements. Its energy was slow to settle, probably as electrons drifted into a level that the hole pulls down, so every functional's value may include some or all of that transfer.", "HSE06": 292.62, "PBEsol": 292.36}, {"member": "amorphous SiO₂ with 4.1 OH per nm²", "note": "1s of C in CoCp(CO)2 (which has no bond to the surface), bonded to H, 2 C and Co; its sort is unchecked against measurements", "r²SCAN": 290.3, "HSE06": 290.27, "PBEsol": 290.37}, {"member": "α-cristobalite SiO₂(101) with 4.9 single silanols per nm²", "note": "1s of C in CoCp(CO)2 (which has no bond to the surface), bonded to H, 2 C and Co; its sort is unchecked against measurements", "r²SCAN": 290.95, "HSE06": 290.92, "PBEsol": 291.03}]}]}